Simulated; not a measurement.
{"formula": "CaV4O10", "space_group": "Pmm2", "property": "band gap and magnetic moments under pressure", "method": {"name": "r²SCAN+U (U = 1 eV on V), from cells of slightly less and more volume with the shape and atoms relaxed, at 0 K", "program": "dft", "known_error": "In our tests of r²SCAN on nine mostly stiff crystals without moments, the gap's dE/d ln V was on average 1.0 eV from the measured one and its dE/dP 7 meV per GPa, though a soft crystal's error per GPa can be many times that, and those tests say nothing of a magnet's slopes."}, "notes": ["The remaining notes are on the crystal's structure and ground state.", "r²SCAN+U can choose the wrong magnetic order, or give one to a crystal that really has none.", "A U can give moments to a compound with one d electron that really has none, as it does the metal SrVO₃, and VO₂, whose ions really pair.", "With a U, an order of the d orbitals can distort a crystal far more than it really does."], "caution": "Some of these results are doubtful; see the notes after them.", "structure": {"cell": {"a": 3.578, "b": 11.288, "c": 4.811}, "sites": [["Ca", "1a", 0, 0, 0], ["V", "2g", 0, 0.3491, 0.2209], ["V", "2h", 0.5, 0.1553, 0.4619], ["O", "1b", 0, 0.5, 0.3258], ["O", "1c", 0.5, 0, 0.31], ["O", "2g", 0, 0.1768, 0.3202], ["O", "2g", 0, 0.35, 0.8939], ["O", "2h", 0.5, 0.1276, 0.798], ["O", "2h", 0.5, 0.3217, 0.3333]], "relaxed_in": "r²SCAN+U (U = 1 eV on V)", "starting_structure": "a calculated one from the Alexandria database"}, "values": {"gap_slope_with_pressure_meV_per_GPa": -27.8, "gap_slope_with_log_volume_eV": 1.16, "least_direct_gap_slope_with_log_volume_eV": 0.99, "log_moment_slope_with_log_volume": 0.22, "hydrostatic_bulk_modulus_GPa": 41.8}, "ground_state": {"method": "r²SCAN+U", "program": "dft", "energy_above_hull_meV_per_atom": 39, "band_gap_eV": 0.32, "magnetic_order": "antiferromagnetic"}, "notes_on_the_results": {"notes": ["With 1% less and more volume (steps of 0.01 in ln V), and the shape and atoms relaxed, in the same magnetic order, the pressure changes by +0.43 and −0.41 GPa, which is a bulk modulus of 41.8 GPa. Each 1% of volume changes a by 0.03%, b by 0.09% and c by 0.88%.", "The r²SCAN+U gap changes by −12 meV when squeezed and by +11 meV when stretched, so dE/d ln V is 1.16 eV and dE/dP is −27.8 meV per GPa.", "The least direct gap changes by −11 meV when squeezed and by +9 meV when stretched, so its dE/d ln V is 0.99 eV and its dE/dP is −23.7 meV per GPa.", "The integral of the spin density's size, which is 0.16 μB per atom, changes by −0.22% when squeezed and by +0.21% when stretched, so d ln m/d ln V is 0.22.", "A slope of under 1 eV in the volume is within the method's error, so even its sign is unsure.", "The remaining notes are on the crystal's structure and ground state.", "The crystal's relaxation began in space group Amm2 with 15 atoms in the primitive cell, and didn't keep that symmetry.", "Learned potentials relaxed some other structures of this formula and put them higher, and DFT didn't calculate them, so one may still be lower."]}, "run_times": {"this_property": ["r²SCAN+U relaxation in a fixed cell, 7 runs (30 atoms, 96 k-points, spin-polarised): from 50 s (1 step) to 2.7 min (6 steps) on 16 vCPUs (AMD EPYC), summing to 13 min.", "r²SCAN+U single point with band energies, 3 runs (30 atoms, 96 k-points, bands at 36 k-points, spin-polarised): 54 to 62 s each on 16 vCPUs (AMD EPYC), summing to 2.9 min.", "Together these used 4.3 vCPU-hours."]}}